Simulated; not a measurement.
{"material": "Pt(111) on C(001) (diamond structure)", "family": "metal films on covalent crystals", "design": {"metal": "Pt(111)", "substrate": "diamond(001)"}, "interface": "Pt(111) on C(001) (diamond structure)", "metal_structure": "fcc", "model": "A clean film on a clean face, at 0 K. It is strained to a common cell with at least six of its atoms to a layer, and never to a smaller one or a multiple of that, even where the two lattices match, so it usually meets the face at many different sites. The work of adhesion is the work to part them, or twice the metal's surface energy if that is less. The contact angle follows from it by the Young–Dupré equation.", "method": "r²SCAN+rVV10 with PAW at 450 eV, in the DFT code. The learned potential PET-MAD searched for the face's reconstruction and the film's placing, and DFT relaxed the lowest that it found, with the ceramic's lower half held and the film's outer layers rigid. There is no dipole correction. The metal's surface energy is for the film's own strain, by r²SCAN+rVV10, with its own PAW datasets and a smooth cutoff centred on 570 eV. The crystal was strained in the plane as the film is, and its planes' spacing was relaxed. A slab of eight such planes, with one cell in the plane and so no room to reconstruct, was relaxed along its normal, and counted from that crystal. Left free, its planes had moved sideways by under 0.5 Å. With no strain that method gives 2.08 J/m², against 2.10 at 450 eV in the DFT code. Each material's crystal, the ceramic's surface energy and an insulator's band edges were calculated once beforehand, and aren't among this design's timed runs. The crystals and edges are from the DFT code, and a surface energy whose method isn't given above is from the DFT code.", "check_against_measurements": {"summary": "This method failed its check. The work of adhesion was compared with published wetting, mostly read at second hand. Nearly all is of liquid drops, whose works were divided by 0.78, the median ratio of the liquids' measured tensions to the calculated surface energies. On 27 pairs, changes were 0.65 J/m² off, where 0.45 was allowed and predicting none gives 0.61, and the values were 0.7 J/m² too high on average, perhaps because the measured faces were oxidised. Changes of metal on one crystal were 0.44 off, against 0.70, and changes of crystal 0.92, against 0.36. The angle was not scored, and the height and the barrier are unchecked. Only six of the listed crystals were compared, and no film of Sb, Bi or a compound.", "properties": {}}, "caution": "Some of these results are doubtful; see the notes after them.", "work_of_adhesion_J_per_m2": 4.37, "work_to_part_J_per_m2": 4.37, "work_to_part_before_sides_relax_J_per_m2": 5.62, "work_to_part_by_PET_MAD_J_per_m2": 3.34, "given_back_as_sides_relax_J_per_m2": {"film": 0.22, "ceramic": 1.03}, "contact_angle_degrees": 29, "metal_surface_energy_J_per_m2": 2.33, "ceramic_surface_energy_mean_of_both_faces_J_per_m2": 5.57, "first_layer_above_highest_ceramic_atom_angstrom": 1.93, "first_layer_to_nearest_ceramic_atom": {"Pt–C": {"least_angstrom": 2.03, "mean_angstrom": 2.07, "film_atoms": 7, "film_atoms_near_the_least": 7, "near_means_within_angstrom": 0.35}}, "in_the_top_angstrom_of_a_cell_of_the_bare_face": "4 C", "area_angstrom2": 50.6, "film_principal_strains": [0.0466, 0.0358], "angle_as_laid_between_film_shortest_in_plane_bond_and_face_shortest_repeat_degrees": 29.7, "k_mesh": [5, 3, 1], "electron_barrier_with_HSE06_edges_eV": 4.5, "ceramic_HSE06_gap_on_its_mesh_eV": 5.34, "barrier_range_over_the_middle_atoms_eV": 0.38, "barrier_definition": "The bulk's HSE06 conduction edge, lined up on the electrostatic potential at the slab's middle atoms, less the slab's r²SCAN+rVV10 Fermi level. The range is the span of those atoms' line-ups. That span is between single sites of a thin, relaxed slab, and isn't the mean's error. In 173 test designs the innermost atoms alone moved the mean by at most about 0.25 eV.", "bulk_HSE06_and_r2SCAN_edges_seconds_on_16_CPUs": 7, "structure_relaxed_by_PET_MAD": {"cell_angstrom": [[0.0, 5.032, 0.0], [-10.064, -2.516, 0.0], [0.0, 0.0, 27.424]], "elements": ["C", "C", "C", "C", "C", "C", "C", "C", "C", "C", "C", "C", "C", "C", "C", "C", "C", "C", "C", "C", "C", "C", "C", "C", "C", "C", "C", "C", "C", "C", "C", "C", "C", "C", "C", "C", "C", "C", "C", "C", "C", "C", "C", "C", "C", "C", "C", "C", "C", "C", "C", "C", "C", "C", "C", "C", "C", "C", "C", "C", "C", "C", "C", "C", "C", "C", "C", "C", "C", "C", "C", "C", "C", "C", "C", "C", "C", "C", "C", "C", "Pt", "Pt", "Pt", "Pt", "Pt", "Pt", "Pt", "Pt", "Pt", "Pt", "Pt", "Pt", "Pt", "Pt", "Pt", "Pt", "Pt", "Pt", "Pt", "Pt", "Pt", "Pt", "Pt", "Pt", "Pt", "Pt", "Pt", "Pt"], "positions_angstrom": [[-4.344, 1.26, 5.5], [-4.344, 3.776, 5.5], [-9.376, -1.256, 5.5], [-9.376, 1.26, 5.5], [-0.688, 1.26, 5.5], [-0.688, 3.776, 5.5], [-5.72, -1.256, 5.5], [-5.72, 1.26, 5.5], [-3.866, 0.002, 6.179], [-3.866, 2.517, 6.179], [-8.898, 2.517, 6.179], [-8.898, 0.002, 6.179], [-1.166, 0.002, 6.179], [-1.166, 2.518, 6.179], [-6.198, 2.518, 6.179], [-6.198, 0.002, 6.179], [-5.032, 0.001, 7.237], [-5.032, 2.517, 7.237], [-0.0, 0.001, 7.237], [-0.0, 2.517, 7.237], [-2.516, 0.001, 6.983], [-2.516, 2.517, 6.983], [-7.548, 2.517, 6.983], [-7.548, 0.001, 6.983], [-2.516, 1.259, 7.928], [-2.516, 3.775, 7.928], [-7.548, -1.257, 7.928], [-7.548, 1.259, 7.928], [-5.032, 1.259, 8.072], [-5.032, -1.257, 8.072], [-0.0, 1.259, 8.072], [-0.0, 3.775, 8.072], [-3.774, 1.258, 8.896], [-3.774, 3.774, 8.896], [-8.806, -1.258, 8.896], [-8.806, 1.258, 8.896], [-1.258, 1.258, 8.896], [-1.258, 3.774, 8.896], [-6.29, -1.258, 8.896], [-6.29, 1.258, 8.896], [-3.752, 0.0, 9.787], [-3.752, 2.516, 9.785], [-8.783, 2.516, 9.787], [-8.783, 0.0, 9.781], [-1.282, -0.0, 9.786], [-1.282, 2.516, 9.78], [-6.313, 2.516, 9.786], [-6.313, 0.0, 9.785], [-5.033, 0.001, 10.623], [-5.033, 2.517, 10.623], [-0.001, -0.0, 10.621], [-0.001, 2.516, 10.611], [-2.519, 0.0, 10.736], [-2.515, 2.516, 10.729], [-7.546, 2.516, 10.736], [-7.55, 0.0, 10.73], [-2.518, 1.265, 11.66], [-2.518, 3.768, 11.661], [-7.548, -1.251, 11.66], [-7.548, 1.252, 11.662], [-5.033, -1.256, 11.473], [-5.033, 1.26, 11.473], [-0.001, 3.762, 11.461], [-0.001, 1.269, 11.46], [-3.864, 1.266, 12.474], [-3.864, 3.77, 12.475], [-8.894, -1.251, 12.471], [-8.893, 1.248, 12.473], [-1.175, 1.266, 12.47], [-1.175, 3.764, 12.472], [-6.202, -1.251, 12.475], [-6.203, 1.254, 12.476], [-4.184, 0.002, 13.263], [-4.276, 2.517, 13.277], [-9.316, 2.514, 13.196], [-9.261, -0.003, 13.277], [-0.756, -0.001, 13.197], [-0.809, 2.513, 13.278], [-5.884, 2.518, 13.264], [-5.792, 0.001, 13.278], [-1.386, 7.511, 15.277], [-0.003, 5.003, 15.192], [-4.078, 2.528, 15.318], [-3.174, 5.048, 15.149], [-6.888, 2.534, 15.152], [-5.988, 5.044, 15.319], [-8.682, 4.992, 15.275], [-1.465, 4.255, 17.402], [-0.002, 6.708, 17.519], [-4.35, 4.19, 17.501], [-2.808, 6.723, 17.5], [-7.26, 4.207, 17.5], [-5.715, 6.706, 17.501], [-8.603, 1.738, 17.402], [-1.439, 5.877, 19.657], [-0.001, 3.361, 19.657], [-4.314, 5.877, 19.657], [-2.876, 3.361, 19.657], [-7.189, 5.877, 19.657], [-5.752, 3.361, 19.657], [-8.627, 3.361, 19.657], [-1.439, 7.554, 21.924], [-0.001, 5.038, 21.924], [-4.314, 2.522, 21.924], [-2.876, 5.038, 21.924], [-7.189, 2.522, 21.924], [-5.752, 5.038, 21.924], [-8.627, 5.038, 21.924]]}, "structure_relaxed_by_DFT": {"cell_angstrom": [[0.0, 5.032, 0.0], [-10.064, -2.516, 0.0], [0.0, 0.0, 27.424]], "elements": ["C", "C", "C", "C", "C", "C", "C", "C", "C", "C", "C", "C", "C", "C", "C", "C", "C", "C", "C", "C", "C", "C", "C", "C", "C", "C", "C", "C", "C", "C", "C", "C", "C", "C", "C", "C", "C", "C", "C", "C", "C", "C", "C", "C", "C", "C", "C", "C", "C", "C", "C", "C", "C", "C", "C", "C", "C", "C", "C", "C", "C", "C", "C", "C", "C", "C", "C", "C", "C", "C", "C", "C", "C", "C", "C", "C", "C", "C", "C", "C", "Pt", "Pt", "Pt", "Pt", "Pt", "Pt", "Pt", "Pt", "Pt", "Pt", "Pt", "Pt", "Pt", "Pt", "Pt", "Pt", "Pt", "Pt", "Pt", "Pt", "Pt", "Pt", "Pt", "Pt", "Pt", "Pt", "Pt", "Pt"], "positions_angstrom": [[-4.344, 1.26, 5.5], [-4.344, 3.776, 5.5], [-9.376, -1.256, 5.5], [-9.376, 1.26, 5.5], [-0.688, 1.26, 5.5], [-0.688, 3.776, 5.5], [-5.72, -1.256, 5.5], [-5.72, 1.26, 5.5], [-3.866, 0.002, 6.179], [-3.866, 2.517, 6.179], [-8.898, 2.517, 6.179], [-8.898, 0.002, 6.179], [-1.166, 0.002, 6.179], [-1.166, 2.518, 6.179], [-6.198, 2.518, 6.179], [-6.198, 0.002, 6.179], [-5.032, 0.001, 7.237], [-5.032, 2.517, 7.237], [-0.0, 0.001, 7.237], [-0.0, 2.517, 7.237], [-2.516, 0.001, 6.983], [-2.516, 2.517, 6.983], [-7.548, 2.517, 6.983], [-7.548, 0.001, 6.983], [-2.516, 1.259, 7.928], [-2.516, 3.775, 7.928], [-7.548, -1.257, 7.928], [-7.548, 1.259, 7.928], [-5.032, 1.259, 8.072], [-5.032, -1.257, 8.072], [-0.0, 1.259, 8.072], [-0.0, 3.775, 8.072], [-3.774, 1.258, 8.896], [-3.774, 3.774, 8.896], [-8.806, -1.258, 8.896], [-8.806, 1.258, 8.896], [-1.258, 1.258, 8.896], [-1.258, 3.774, 8.896], [-6.29, -1.258, 8.896], [-6.29, 1.258, 8.896], [-3.751, 0.0, 9.786], [-3.75, 2.516, 9.785], [-8.781, 2.516, 9.786], [-8.781, 0.001, 9.78], [-1.282, 0.0, 9.786], [-1.283, 2.517, 9.78], [-6.313, 2.516, 9.786], [-6.313, 0.0, 9.785], [-5.031, 0.0, 10.621], [-5.032, 2.516, 10.621], [-0.0, 0.002, 10.619], [-0.0, 2.518, 10.607], [-2.518, 0.001, 10.739], [-2.514, 2.517, 10.732], [-7.546, 2.517, 10.739], [-7.55, 0.001, 10.732], [-2.517, 1.267, 11.665], [-2.517, 3.768, 11.666], [-7.547, -1.249, 11.665], [-7.547, 1.252, 11.666], [-5.032, -1.258, 11.47], [-5.032, 1.258, 11.47], [-0.0, 3.765, 11.458], [-0.0, 1.272, 11.457], [-3.859, 1.267, 12.473], [-3.858, 3.767, 12.475], [-8.889, -1.246, 12.469], [-8.888, 1.251, 12.471], [-1.175, 1.27, 12.469], [-1.175, 3.767, 12.471], [-6.205, -1.25, 12.473], [-6.206, 1.251, 12.475], [-4.179, 0.002, 13.26], [-4.277, 2.516, 13.274], [-9.31, 2.52, 13.2], [-9.259, 0.003, 13.275], [-0.754, 0.004, 13.2], [-0.804, 2.519, 13.275], [-5.885, 2.517, 13.26], [-5.787, -0.0, 13.274], [-1.39, 7.522, 15.239], [0.001, 5.015, 15.158], [-4.114, 2.512, 15.298], [-3.16, 5.037, 15.111], [-6.907, 2.519, 15.11], [-5.95, 5.025, 15.298], [-8.674, 5.002, 15.239], [-1.456, 4.241, 17.372], [-0.0, 6.699, 17.463], [-4.348, 4.186, 17.457], [-2.808, 6.692, 17.449], [-7.256, 4.176, 17.45], [-5.717, 6.703, 17.456], [-8.609, 1.724, 17.372], [-1.438, 5.842, 19.585], [0.0, 3.326, 19.585], [-4.313, 5.842, 19.585], [-2.875, 3.326, 19.585], [-7.188, 5.842, 19.585], [-5.751, 3.326, 19.585], [-8.626, 3.326, 19.585], [-1.438, 7.519, 21.851], [0.0, 5.003, 21.851], [-4.313, 2.488, 21.851], [-2.875, 5.003, 21.851], [-7.188, 2.488, 21.851], [-5.75, 5.003, 21.851], [-8.626, 5.003, 21.851]]}, "notes_on_the_results": {"warnings": ["To fit the cell, the film's area is enlarged by over 5%. The metal's surface energy is that strained film's. The comparison with measurements used unstrained ones, so it doesn't test this one.", "The work to part, the contact angle and any cap on the work of adhesion are the strained film's too. A thick film or a drop would shed the strain, and its values would need a less strained cell."]}, "run_times": ["search of a film's placings with PET-MAD (108 atoms): 72 s on 16 vCPUs (AMD EPYC).", "r²SCAN+rVV10 relaxation of a slab, 5 runs (28 to 108 atoms): 71 to 519 s each on 16 vCPUs (Intel Xeon).", "r²SCAN+rVV10 levels of a slab (108 atoms): 47 s on 16 vCPUs (AMD EPYC).", "r²SCAN+rVV10 relaxation of a metal's crystal and slab, 4 runs (8 atoms): 28 to 79 s each on 16 vCPUs (AMD EPYC, Intel Xeon)."]}